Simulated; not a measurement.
{"formula": "La3Ir3Zn2", "space_group": "Cmcm", "property": "electric field gradients and quadrupole couplings", "method": {"name": "r²SCAN", "program": "dft", "known_error": "These runs use's own PAW data, which differ from the ground state's."}, "notes": ["The gradients are for atoms at rest. Vzz is the tensor's principal value of largest size. A coupling is the size of eQVzz/h, for the isotope's tabulated quadrupole moment Q (Stone, IAEA, INDC(NDS)-0833, 2021). A site's number counts its element's sites in the structure's order.", "Spin–orbit coupling is left out, which can move the gradients at and beside Ir. In our tests it moved some heavy elements' by next to nothing, and Bi's in Bi₂Se₃ by over half."], "caution": "Some of these results are doubtful; see the notes after them.", "structure": {"cell": {"a": 4.12, "b": 11.947, "c": 14.332}, "sites": [["La", "4c", 0, 0.1544, 0.25], ["La", "8f", 0, 0.425, 0.1122], ["Ir", "4c", 0, 0.8265, 0.25], ["Ir", "8f", 0, 0.1019, 0.0415], ["Zn", "8f", 0, 0.2772, 0.5771]], "relaxed_in": "r²SCAN", "starting_structure": "a calculated one from the Alexandria database"}, "values": {"sites": {"La1": {"Vzz_1e21_V_per_m2": -13.6, "asymmetry": 0.01, "isotope": "139La", "quadrupole_coupling_size_MHz": 67.8, "highest_NQR_line_MHz": 14.5}, "La2": {"Vzz_1e21_V_per_m2": 9.6, "asymmetry": 0.6, "isotope": "139La", "quadrupole_coupling_size_MHz": 47.8, "highest_NQR_line_MHz": 9.86}, "Ir1": {"Vzz_1e21_V_per_m2": 23.0, "asymmetry": 0.49, "Vzz_axis": "along a", "isotope": "191Ir", "quadrupole_coupling_size_MHz": 454, "highest_NQR_line_MHz": 236}, "Ir2": {"Vzz_1e21_V_per_m2": -20.0, "asymmetry": 0.85, "Vzz_axis": "towards a neighbouring Ir", "isotope": "191Ir", "quadrupole_coupling_size_MHz": 395, "highest_NQR_line_MHz": 220}, "Zn": {"Vzz_1e21_V_per_m2": 1.99, "asymmetry": 0.29, "isotope": "67Zn", "quadrupole_coupling_size_MHz": 5.88, "highest_NQR_line_MHz": 1.74}}}, "ground_state": {"method": "r²SCAN", "program": "dft", "energy_above_hull_meV_per_atom": 66, "magnetic_order": "none"}, "notes_on_the_results": {"notes": ["By Löwdin's projections in the DFT code, Ir1's d orbitals hold 8.25 electrons, and dxy + dx²−y² − (dxz + dyz)/2 − dz² is +0.03, with z along the axis of Vzz; Ir2's d orbitals hold 8.30 electrons, and dxy + dx²−y² − (dxz + dyz)/2 − dz² is +0.09, with z along the axis of Vzz. These counts move charge from anions to cations, so they compare only between sites with like neighbours, and to about 0.03 electron. A positive imbalance makes Vzz more positive, but uneven p orbitals, which aren't counted, often outweigh it.", "The gradient at Ir1 and Ir2 is less sure than the known error says.", "At La1, La2 and Zn, a coarser mesh of k-points may change the gradient by up to a quarter, or by 0.04 × 10²¹ V/m² where it is small.", "Where the asymmetry is near 1, Vzz's sign and axis say little."]}, "run_times": {"this_property": ["r²SCAN single point with electric field gradients (16 atoms, 576 k-points): 5.6 min on 4 vCPUs (Intel Xeon).", "r²SCAN single point with electric field gradients on a coarser k-mesh as a check (16 atoms, 288 k-points): 1.9 min on 4 vCPUs (Intel Xeon).", "r²SCAN single point (16 atoms, 288 k-points): 22 s on 16 vCPUs (AMD EPYC).", "Together these used 36 vCPU-minutes."]}}